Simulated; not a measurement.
{"what": "The least recoil energy that knocks O off a surface, as in sputtering and in the ion step of plasma atomic layer etching", "surface": "bare rutile TiO₂(110)", "kick": "It's given to the O atom, along the outward normal.", "series": "Other records change the material, its ending, the modifier, its coverage, the kicked atoms or the angle.", "method": "Born–Oppenheimer molecular dynamics in plane-wave PAW DFT, with r²SCAN in VASP, a cutoff of 400 eV and no dipole correction. It has Γ alone, Gaussian smearing of 0.08 eV, whose free energy it follows, and the PAW files H, O and Ti_pv.", "search": "The kicked atoms are given one common velocity, and the rest start still, at 0 K. Velocity Verlet moves them on VASP's forces, with no thermostat and a time step that keeps each move under about 0.1 Å. As bonds stretch, the electrons are solved again from spin-polarised starts, and a lower state is taken. A trial near the threshold then goes back to about where that state became the lower. The energy that it still gains is added to the outward motion of the kicked atoms and their ligands. A trial ends once the leading atom has turned back, or has come clear, with whatever it carries, by 2.5 Å more than the covalent radii's sum and at least 4 Å, or by 0.8 Å less once it's over the whole slab and pulled by under 0.2 eV/Å. One that does neither in 1.6 ps or 700 steps, or that nears the slab's next image, counts as not leaving. One that is clear counts as leaving if it has energy to spare. That is its kinetic energy along the normal, less the binding that remains and the numerical drift of the total energy, of which a hot molecule, or one with atoms that weren't kicked, is charged only its rise's share. The binding comes from the slab and the fragment calculated apart, each neutral and as it stands. Kicks are tried until one that takes it off and one that doesn't lie within 6%. That assumes that a stronger kick never does less, which can fail where the atom runs into others or can take them with it. Where that seemed likely, a weaker kick was tried too.", "limits": "This is one site and one direction, and counts only the first flight. What leaves is taken to be neutral, and the electrons stay in their lowest state that was found. Their total spin is free to change, which a real flight may be too quick for, and would then cost more. There are no vibrations, which would spread the threshold, and no spin–orbit coupling, which would lower it for a heavy open-shell atom. It isn't the ion energy at which sputtering begins, since an ion passes on only part of its energy, and that has to be turned outwards.", "check_against_measurements": "Three thresholds in r²SCAN were checked against electron-beam damage. A threshold's largest part is the energy to free an atom, which was checked by 24 elements' cohesive energies, without zero-point or spin–orbit terms. In r²SCAN those are a mean of 0.36 eV (6%) off, and the differences between elements 0.51 eV (25%), of which 94% have the right sign. The three thresholds meet the marks that were set beforehand, and those differences miss theirs, of 20%. Neither check has a surface of this sort, so it's unchecked.", "slab": "Ti₃₆H₁₂O₇₈, over 115 Å². The slab was cut from the bulk crystal, with 3 trilayers, of which the lowest is held. Its back has split water, which stands in for the crystal below. Binding on this face swings with the number of layers. On the bare slab, split water is bound about 0.1 eV (8%) more strongly than the mean for six and seven layers, and NH₃ within 2% of it. The slab's highest filled level lies in its lower half, about 0.3 eV inside the upper half's gap. Its lattice is r²SCAN+rVV10's, from our DFT code. Its free atoms were relaxed in r²SCAN in VASP, to a largest force of 0.03 eV/Å.", "threshold_in_r²SCAN": {"eV": 10.6, "between_eV": [10.45, 11.02], "found": "where the spare energy vanishes, by interpolation", "the_O_leaves_just_above_it_as": "O", "ratio_to_the_frozen_removal_energy": 1.18}, "the_kicked_atoms": {"about": "In r²SCAN, before the kick. Bonds are judged by distance, up to 1.25 times the covalent radii's sum, but none is counted between a compound's cations, and only one for an H on a non-metal. Bader's charges scatter by about 0.1 e between like atoms.", "kicked_mass_Da": 16.0, "depth_of_the_O_under_the_highest_atom_Å": 1.11, "bonds_to_the_rest_Å": {"O–Ti": [1.94, 1.94, 2.02]}, "Bader_charges_e": {"the_kicked_O": -1.17, "mean_of_the_atoms_that_hold_it": {"Ti": 2.24}}, "the_slab's_gap_on_these_k_points_eV": 2.19}, "frozen_removal_energy": {"about": "The energy to take the kicked atoms far away with every atom frozen, theirs and the slab's, as single points on the r²SCAN structure. The slab and the free atoms are each neutral, and each the lowest that a few starting spins led to. The other methods start from r²SCAN's electronic states, and only rVV10 has long-range dispersion. Nothing relaxes, so it's more than a desorption energy.", "eV": {"r²SCAN": 8.98, "r²SCAN+rVV10": 9.1, "PBEsol": 9.28, "RPBE": 8.2, "HSE06": 8.67}, "the_methods": "agree that it costs energy", "spread_eV": 1.08, "spread_%_of_r²SCAN's": 12.0, "moments_in_r²SCAN_μB": {"free O": 2, "the slab that is left": 0.0}}, "trials_in_r²SCAN": [{"kick_eV": 10.45, "outcome": "O comes clear, but would fall back", "after_fs": 79, "steps_calculated": 52, "highest_rise_Å": 3.46, "kinetic_energy_along_the_normal_eV": 0.14, "binding_that_remains_eV": 0.22, "spare_eV": -0.16, "drift_of_the_total_energy_%_of_the_kick": 0.8}, {"kick_eV": 11.02, "outcome": "O leaves", "after_fs": 62, "steps_calculated": 51, "highest_rise_Å": 3.63, "kinetic_energy_along_the_normal_eV": 0.84, "binding_that_remains_eV": 0.23, "spare_eV": 0.52, "drift_of_the_total_energy_%_of_the_kick": 0.9}, {"kick_eV": 12.87, "outcome": "O leaves", "after_fs": 47, "steps_calculated": 51, "highest_rise_Å": 3.77, "kinetic_energy_along_the_normal_eV": 2.82, "binding_that_remains_eV": 0.2, "spare_eV": 2.59, "drift_of_the_total_energy_%_of_the_kick": 0.2}], "the_slowest_flight_that_left": {"about": "In r²SCAN, after the kick of 11.02 eV. The rise, the kinetic energy and the pull are along the normal, for the centre of mass of the kicked atoms with any ligands that hung on them, less any that have broken away. Their moment is that within the PAW spheres, which hold only part of it.", "columns": ["fs", "rise_Å", "kinetic_energy_eV", "the_cell's_potential_energy_eV", "pull_back_eV_per_Å", "moment_μB"], "rows": [[4.73, 0.54, 10.24, 0.8, 3.06, 0.0], [9.81, 1.07, 7.85, 3.08, 5.55, 0.0], [14.77, 1.51, 5.31, 5.38, 5.8, 0.0], [22.36, 2.03, 2.88, 7.46, 2.75, 0.79], [31.95, 2.54, 1.81, 8.52, 1.83, 1.04], [43.61, 3.02, 1.13, 9.08, 0.96, 1.26], [59.42, 3.55, 0.86, 8.95, 0.28, 1.4]], "hardest_pull_eV_per_Å": 5.87, "at_a_rise_of_Å": 1.42, "as_O_comes_clear": {"angle_from_the_normal_deg": 32, "kinetic_energy_of_its_sideways_motion_eV": 0.34, "kinetic_energy_of_the_slab_eV": 1.08, "largest_move_of_an_atom_of_the_slab_Å": 0.29}}, "least_energy_of_a_particle_that_could_give_the_kick": {"about": "By the kinematics of one elastic head-on collision, from the r²SCAN threshold. They hold only for one direct hit from behind the atom, as by an electron that has crossed a thin foil, and aren't thresholds for a plasma's ions.", "an_ion_eV": {"He": 16.5, "Ne": 10.7, "Ar": 13.0, "Kr": 19.7, "Xe": 27.3}, "an_electron_keV": 72.1}, "tests_of_the_method": {"The frozen removal energy in r²SCAN on a shifted 2×2 mesh": {"eV": 9.03, "difference_eV": 0.05, "difference_%": 0.5}}, "structure": {"about": "In Å, with atoms counted from 0.", "cell": [[10.972, 0.0, 0.0], [3.312, 10.46, 0.0], [0.0, 0.0, 24.1]], "symbols": ["O", "O", "O", "O", "O", "O", "H", "H", "H", "H", "H", "H", "H", "H", "H", "H", "H", "H", "O", "O", "O", "O", "O", "O", "Ti", "Ti", "Ti", "Ti", "Ti", "Ti", "Ti", "Ti", "Ti", "Ti", "Ti", "Ti", "O", "O", "O", "O", "O", "O", "O", "O", "O", "O", "O", "O", "O", "O", "O", "O", "O", "O", "O", "O", "O", "O", "O", "O", "Ti", "Ti", "Ti", "Ti", "Ti", "Ti", "Ti", "Ti", "Ti", "Ti", "Ti", "Ti", "O", "O", "O", "O", "O", "O", "O", "O", "O", "O", "O", "O", "O", "O", "O", "O", "O", "O", "O", "O", "O", "O", "O", "O", "Ti", "Ti", "Ti", "Ti", "Ti", "Ti", "Ti", "Ti", "Ti", "Ti", "Ti", "Ti", "O", "O", "O", "O", "O", "O", "O", "O", "O", "O", "O", "O", "O", "O", "O", "O", "O", "O"], "positions": [[3.415, 10.298, 2.391], [2.484, 1.582, 2.391], [4.865, 3.325, 2.391], [7.245, 5.068, 2.391], [9.626, 6.812, 2.391], [12.007, 8.555, 2.391], [0.693, 0.504, 2.0], [3.074, 2.247, 2.0], [5.455, 3.991, 2.0], [7.835, 5.734, 2.0], [10.216, 7.477, 2.0], [12.597, 9.221, 2.0], [8.581, 3.255, 2.433], [10.962, 4.998, 2.433], [2.371, 6.741, 2.433], [4.751, 8.485, 2.433], [7.132, 10.228, 2.433], [6.201, 1.511, 2.433], [9.057, 2.615, 3.001], [11.438, 4.358, 3.001], [2.846, 6.102, 3.001], [5.227, 7.845, 3.001], [7.608, 9.588, 3.001], [6.676, 0.872, 3.001], [0.0, 0.0, 4.27], [2.381, 1.743, 4.27], [4.761, 3.487, 4.27], [7.142, 5.23, 4.27], [9.523, 6.973, 4.27], [11.903, 8.717, 4.27], [10.247, 3.487, 4.27], [1.656, 5.23, 4.27], [4.037, 6.973, 4.27], [6.417, 8.717, 4.27], [5.486, 0.0, 4.27], [7.867, 1.743, 4.27], [11.413, 1.895, 4.27], [2.822, 3.639, 4.27], [5.202, 5.382, 4.27], [7.583, 7.125, 4.27], [9.964, 8.869, 4.27], [9.032, 0.152, 4.27], [9.082, 5.078, 4.27], [11.463, 6.821, 4.27], [2.871, 8.565, 4.27], [5.252, 10.308, 4.27], [4.321, 1.591, 4.27], [6.701, 3.335, 4.27], [9.057, 2.615, 5.538], [11.438, 4.358, 5.538], [2.846, 6.102, 5.538], [5.227, 7.845, 5.538], [7.608, 9.588, 5.538], [6.676, 0.872, 5.538], [3.334, 10.45, 6.318], [2.403, 1.734, 6.318], [4.783, 3.477, 6.318], [7.164, 5.221, 6.318], [9.545, 6.964, 6.318], [11.926, 8.707, 6.318], [9.095, 2.578, 7.694], [11.476, 4.321, 7.694], [2.885, 6.064, 7.695], [5.265, 7.808, 7.695], [7.646, 9.551, 7.694], [6.714, 0.834, 7.694], [1.24, 0.83, 7.487], [3.621, 2.574, 7.487], [6.001, 4.317, 7.487], [8.382, 6.061, 7.487], [10.763, 7.804, 7.487], [13.143, 9.547, 7.487], [9.503, 4.515, 7.575], [11.884, 6.258, 7.575], [3.292, 8.001, 7.575], [5.673, 9.744, 7.575], [4.741, 1.028, 7.575], [7.122, 2.771, 7.575], [11.025, 2.436, 7.566], [2.434, 4.18, 7.566], [4.814, 5.923, 7.566], [7.195, 7.666, 7.566], [9.576, 9.41, 7.566], [8.644, 0.693, 7.566], [3.329, 10.453, 8.869], [2.398, 1.736, 8.869], [4.779, 3.479, 8.869], [7.16, 5.223, 8.869], [9.54, 6.966, 8.869], [11.921, 8.709, 8.869], [9.077, 2.597, 9.55], [11.457, 4.341, 9.55], [2.866, 6.084, 9.55], [5.247, 7.828, 9.55], [7.628, 9.571, 9.55], [6.696, 0.854, 9.55], [3.332, 10.447, 10.675], [2.401, 1.73, 10.675], [4.782, 3.473, 10.675], [7.162, 5.217, 10.675], [9.543, 6.96, 10.675], [11.924, 8.704, 10.675], [10.266, 3.472, 11.038], [1.675, 5.216, 11.038], [4.056, 6.959, 11.038], [6.436, 8.702, 11.038], [8.817, 10.446, 11.038], [7.885, 1.729, 11.038], [11.461, 1.841, 11.005], [2.87, 3.584, 11.005], [5.251, 5.328, 11.005], [7.631, 7.071, 11.005], [10.012, 8.814, 11.005], [9.081, 0.098, 11.006], [9.071, 5.106, 10.999], [11.451, 6.849, 10.999], [2.86, 8.593, 10.999], [5.241, 10.336, 10.999], [4.309, 1.619, 10.999], [6.69, 3.363, 10.999], [9.073, 2.604, 12.113], [11.454, 4.347, 12.113], [2.863, 6.091, 12.113], [5.244, 7.834, 12.113], [7.624, 9.578, 12.113], [6.693, 0.861, 12.113]], "held_atoms": [0, 1, 2, 3, 4, 5, 6, 7, 8, 9, 10, 11, 12, 13, 14, 15, 16, 17, 18, 19, 20, 21, 22, 23, 24, 25, 26, 27, 28, 29, 30, 31, 32, 33, 34, 35, 36, 37, 38, 39, 40, 41, 42, 43, 44, 45, 46, 47, 48, 49, 50, 51, 52, 53], "kicked_atoms": [108], "direction_of_the_kick": [0, 0, 1], "moves_of_over_0.2_Å_by_the_end_of_the_trial_at_11.02_eV": {"Ti 96": [-0.1, -0.1, 0.18], "Ti 97": [0.13, 0.07, 0.18], "O 108": [0.54, -0.74, 3.63], "O 117": [-0.15, 0.2, 0.14]}}, "run_times": ["r²SCAN relaxation in VASP (126 atoms): 851 s on 32 vCPUs (AMD EPYC).", "single point in VASP (r²SCAN), 7 runs (125 to 126 atoms): 134 to 1,857 s each on 32 vCPUs (AMD EPYC, Intel Xeon).", "single points of a free atom or molecule in VASP, in several spin states (r²SCAN) (1 atoms): 37 s on 16 vCPUs (AMD EPYC).", "a leg of a r²SCAN trajectory in VASP, 9 runs (126 atoms): 2,993 to 5,330 s each on 32 vCPUs (AMD EPYC, Intel Xeon).", "single points in VASP (r²SCAN, r²SCAN+rVV10, PBEsol, RPBE), 2 runs (125 to 126 atoms): 197 to 203 s each on 32 vCPUs (AMD EPYC).", "single points of a free atom or molecule in VASP, in several spin states (r²SCAN, r²SCAN+rVV10, PBEsol, RPBE) (1 atoms): 45 s on 16 vCPUs (AMD EPYC).", "r²SCAN single point in VASP, with Bader's charges by critic2 (126 atoms): 179 s on 32 vCPUs (AMD EPYC).", "single points in VASP (r²SCAN, HSE06), 2 runs (125 to 126 atoms): 963 to 1,381 s each on 32 vCPUs (AMD EPYC).", "single points of a free atom or molecule in VASP, in several spin states (r²SCAN, HSE06) (1 atoms): 55 s on 16 vCPUs (AMD EPYC)."]}